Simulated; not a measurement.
{"formula": "Dy3Fe2Si3", "space_group": "Cmcm", "property": "Bader charges", "method": {"name": "r²SCAN, with Bader's analysis of the density", "program": "our DFT code", "known_error": "In our tests on ten compounds of lanthanides with 4f in the core, our DFT code's charge on the lanthanide was 0.03 to 0.08 e higher than VASP's, and no other element's differed by more."}, "notes": ["Sites are numbered by element in the order of the structure's list, and are given only where an element's atoms differ by 0.05 e or more.", "A Bader charge is not an oxidation state: in a salt it's usually smaller, and in an alloy it also counts how the atoms share the space.", "Our own script averages the atoms' charges, and gives any maximum of the density on a bond between two like atoms of a non-metal or metalloid to those atoms.", "Electrons between the atoms, as in an electride, count as an atom's unless the density has a maximum there.", "The remaining notes are on the crystal's structure and ground state.", "Dy is calculated as trivalent, with its 4f electrons held in the core, so their moment and levels are left out. Its PAW file is pslibrary's, regenerated with an added f projector that was set by agreement with VASP.", "r²SCAN puts the magnetic metals Cr, Fe and Co too low in energy beside many of their compounds, so one that has been made can seem unstable, most of all where that element is among its competing phases.", "r²SCAN can give a metal moments that are too large, or that the real one lacks, and can choose the wrong order."], "caution": "The crystal's structure or ground state is in some doubt; see the notes after the results.", "structure": {"cell": {"a": 4.134, "b": 10.493, "c": 13.792}, "sites": [["Dy", "4c", 0, 0.1332, 0.25], ["Dy", "8f", 0, 0.4185, 0.1125], ["Fe", "8f", 0, 0.2858, 0.5833], ["Si", "4c", 0, 0.8263, 0.25], ["Si", "8f", 0, 0.1194, 0.0399]], "relaxed_in": "r²SCAN", "starting_structure": "a calculated one from the Materials Project"}, "values": {"mean_charges_e": {"Dy": 1.45, "Fe": -0.33, "Si": -1.23}, "charges_of_unlike_sites_e": {"Si1": -1.7, "Si2": -1.0}, "mean_basin_volumes_Å3": {"Dy": 17.1, "Fe": 15.8, "Si": 22.2}}, "ground_state": {"method": "r²SCAN", "program": "our DFT code", "energy_above_hull_meV_per_atom": 34, "magnetic_order_without_4f_moments": "antiferromagnetic"}, "notes_on_the_results": {"notes": ["The remaining notes are on the crystal's structure and ground state.", "In its magnetic order, a distortion shifts atoms by up to 0.02 Å, which is averaged out in the structure that is given."]}, "run_times": {"this_property": ["Our DFT code, r²SCAN single point with Bader charges (32 atoms, 144 k-points, spin-polarised): 3.8 min on 16 vCPUs (AMD EPYC)."]}}